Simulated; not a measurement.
{"formula": "MnTaO4", "space_group": "C2/m", "property": "refractive index and optical absorption", "method": {"name": "r²SCAN+U by independent particles, moved to HSE06's gap, without excitons, local fields, phonons or spin–orbit coupling", "program": "dft", "known_error": "We have no test on magnets, and in our tests on 54 other crystals with direct gaps over 1.2 eV, it missed the refractive index measured below the gap by 3% on average."}, "notes": ["In a magnet one shift for all transitions is crude, and those within an ion's own shell, which colour many such crystals, are missing.", "The onsets share the error of HSE06's gap. In our tests on 44 magnetic insulators of 3d metals, HSE06 missed the measured gap, mostly an edge of absorption, by 0.7 eV on average, and was usually too wide.", "Coordinates of k are in the reciprocal axes of the conventional cell.", "The remaining notes are on the crystal's structure and ground state.", "In our tests on oxides, the gap in r²SCAN with a U missed measured ones by 0.5 eV on average, and was about as often too wide as too narrow.", "r²SCAN+U can choose the wrong magnetic order, or give one to a crystal that really has none."], "caution": "The crystal's structure or ground state is in some doubt; see the notes after the results.", "structure": {"cell": {"a": 13.091, "b": 3.828, "c": 6.505, "beta": 109.33}, "sites": [["Mn", "4i", 0.1972, 0, 0.3207], ["Ta", "4i", 0.1019, 0, 0.7234], ["O", "4i", 0.05, 0, 0.3623], ["O", "4i", 0.144, 0, 0.0217], ["O", "4i", 0.251, 0, 0.6372], ["O", "4i", 0.371, 0, 0.3021]], "relaxed_in": "r²SCAN+U (U = 1.7 eV on Mn)", "starting_structure": "a calculated one from the Alexandria database"}, "values": {"refractive_index_at_long_wavelengths": 2.08, "electronic_permittivity": 4.33, "refractive_index_at_589_nm": 2.15, "refractive_index_at_589_nm_by_polarisation": {"at 7° from a": 2.01, "along b": 2.19, "nearly perpendicular to the ab plane": 2.26}, "birefringence_at_long_wavelengths": 0.22, "birefringence_at_589_nm": 0.243, "abbe_number": 18, "onset_of_direct_absorption_at_1_per_μm_eV": 3.33, "onset_above_band_gap_eV": 0.48, "onset_of_direct_absorption_at_10_per_μm_eV": 3.37, "direct_absorption_at_589_nm_per_μm": 0, "efficiency_of_an_ideal_solar_cell_0.5_μm_thick_by_direct_absorption_percent": 1.6}, "ground_state": {"method": "r²SCAN+U", "program": "dft", "energy_above_hull_meV_per_atom": 23, "magnetic_order": "antiferromagnetic"}, "notes_on_the_results": {"notes": ["Every transition is moved up by 1.49 eV, which makes the least direct gap 3.33 eV, as in HSE06. The band gap in HSE06 is 2.85 eV, and without phonons nothing is absorbed between the two.", "The transition across r²SCAN+U's least direct gap, at a point near k = (0, 0.12, 0.5), is weak: its Kane energy 2|p|²/m is 0.13 eV, as a mean over polarisations. No transition at that point up to 3.0 eV higher has a mean Kane energy of 1 eV. But absorption is strong just above that gap, so the transition across the least direct gap doesn't describe the edge.", "The polarisations' onsets lie close together: their spread, from where one reaches 1 per μm to where all do, is 0.05 eV.", "Up to 10 eV, the mean ε₂, smoothed by 0.1 eV, has peaks of 2.0 at 3.5 eV, 0.94 at 3.9 eV, 3.0 at 5.3 eV and 6.5 at 7.3 eV.", "Sunlight (AM1.5G) offers 2.7 mA/cm² above the band gap of 2.85 eV, of which a film 500 nm thick on a mirror, with no reflection at its front, absorbs 0.7 by direct transitions. With only the radiative loss of a perfect absorber with that gap, a film's efficiency would be 1.6%. With so indirect a gap a real film also absorbs with a phonon's help, as silicon does, and could be far more efficient.", "The remaining notes are on the crystal's structure and ground state.", "The crystal lies 23 meV per atom above another structure of this formula, one from the Materials Project in space group P-1."]}, "run_times": {"this_property": ["HSE06 single point with band energies (12 atoms, 48 k-points, bands at 6 k-points, spin-polarised): 39 s on 16 vCPUs (AMD EPYC).", "r²SCAN+U single point with independent-particle optics (12 atoms, 270 k-points, 107 bands, k·p interpolation between the k-points, spin-polarised): 57 s on 16 vCPUs (AMD EPYC).", "r²SCAN+U single point with independent-particle optics (12 atoms, 270 k-points, 1 k-point for the optics, 38 empty bands, spin-polarised): 60 s on 16 vCPUs (AMD EPYC).", "Together these used 42 vCPU-minutes."]}}